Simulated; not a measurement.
{"formula": "Mg3CdTe4", "space_group": "P-43m", "property": "lattice thermal conductivity", "of": {"temperature_K": 600}, "method": {"name": "the phonons' Boltzmann equation with three-phonon, four-phonon and isotope scattering, and wave-like tunnelling between branches, on forces from r²SCAN+rVV10", "program": "The DFT code, phono3py 4.13 and FourPhonon 1.3, with our own scripts for the force constants", "known_error": "In our tests near 300 K, some in PBEsol, crystals that were too anharmonic for this method or had imaginary modes came out at 0.3 to 4 times the measured value."}, "notes": ["The conductivity is the ordered model's. Scattering by disorder is left out, so the disordered alloy's may be several times lower, above all where it mixes unlike masses.", "Wavevectors q are in the reciprocal axes of the conventional cell.", "The values leave out spin–orbit coupling.", "The remaining notes are on the crystal's structure and ground state.", "The gap in r²SCAN+rVV10 is typically 20 to 30% too narrow, by our tests.", "With spin–orbit coupling a gap in r²SCAN+rVV10 is usually too narrow, so it needn't be nearer the real one than the gap without."], "caution": "Some of these results are doubtful; see the notes after them.", "structure": {"cell": {"a": 6.458}, "sites": [["Mg", "3c", 0, 0.5, 0.5], ["Cd", "1a", 0, 0, 0], ["Te", "4e", 0.253, 0.253, 0.253]], "relaxed_in": "r²SCAN+rVV10", "starting_structure": "an ordered model of a disordered alloy, made by putting other elements into a structure from the Materials Project or the Crystallography Open Database and relaxing it with the learned potential PET-OMat"}, "values": {"conductivity_W_per_m_K": null}, "ground_state": {"method": "r²SCAN+rVV10", "program": "dft", "energy_above_hull_meV_per_atom": 2, "magnetic_order": "none"}, "notes_on_the_results": {"notes": ["The conductivity isn't settled, since in displacements as large as thermal motion's at 600 K the cubic forces are 32.0% of the harmonic ones, and we trust force constants of the lattice at rest only up to 30%. Its phonons' widths are on average 3.2% of their frequencies. The fitted force constants give no imaginary phonon.", "The solution itself came to 2.84 W/(m K), as a mean over directions. That and the figures below may be far off, and count as no values. In our tests, crystals that were too anharmonic mostly came out at 0.4 to 0.9 times their measured conductivities, but CuI at 4 times. The force constants were fitted to the forces in 78 randomly displaced supercells, with Born charges found by perturbation theory with r²SCAN.", "The heat capacity is 1.21 MJ/(m³ K). In displacements as large as classical thermal motion's, the cubic forces are 32% of the harmonic ones. The strongest bonds set that figure, which says little of a loosely held atom. Over all the modes, most of which carry little heat, the phonons' widths are on average 3.2% of their frequencies, and would be 1.2% without four-phonon scattering. Four-phonon collisions make 31% of the scattering of those that carry the heat.", "Half of the heat is carried by phonons below 25 cm⁻¹, and nine tenths below 67, in a spectrum that reaches 287 and whose widest gap runs from 152 to 233. Half is carried by free paths of over 52 nm, in modes that hold 0.84% of the heat capacity. Half is carried by phonons that are faster than 1.8 km/s, and half by those that live longer than 32 ps. These medians follow whichever modes still carry the heat, so more scattering can raise them.", "By frequency, in steps of 10 cm⁻¹ from zero, the shares of the heat are 16, 22, 18, 17, 6, 7, 5, 3 and 3%, with 4% above 90. By branch, counted from the lowest at each wavevector, the first 6 carry 28, 30, 17, 1, 2 and 4%, and the other 18 together 18%.", "These are the 8 modes with the largest shares of the heat on this mesh of 1,331 wavevectors, each with its number of equivalent wavevectors, its frequency, speed and lifetime, and their joint share: branch 1 at q = (1/11, 0, 0), ×6, 9 cm⁻¹, 2.0 km/s, 390 ps, 7.1%; branch 2 at q = (1/11, 0, 0), ×6, 9 cm⁻¹, 2.0 km/s, 390 ps, 7.1%; branch 3 at q = (1/11, 1/11, 0), ×12, 24 cm⁻¹, 3.5 km/s, 58 ps, 5.7%; branch 3 at q = (1/11, 0, 0), ×6, 16 cm⁻¹, 3.4 km/s, 99 ps, 5.3%; branch 2 at q = (1/11, 1/11, 0), ×12, 15 cm⁻¹, 2.1 km/s, 130 ps, 4.7%; branch 1 at q = (2/11, 1/11, 0), ×24, 16 cm⁻¹, 1.9 km/s, 66 ps, 3.0%; branch 2 at q = (2/11, 1/11, 1/11), ×24, 19 cm⁻¹, 1.6 km/s, 65 ps, 2.0%; branch 2 at q = (2/11, 1/11, 0), ×24, 22 cm⁻¹, 1.9 km/s, 39 ps, 1.8%. The modes nearest Γ also stand for the longer waves that the mesh misses, so their shares, and those of the lowest frequencies, depend on the mesh. The four-phonon rates are sampled at random, so the lifetime and share of a mode that is scattered mostly that way can be far off.", "It would be 49% higher without four-phonon scattering, 1% higher with one isotope of each element, and 1% lower by relaxation times, which treat every collision as resisting the flow. Tunnelling between modes gives 4% of it, or 0.12 W/(m K), which is left out of the shares of the heat above. Tunnelling isn't calculated again for any figure in grains, with one isotope or without four-phonon scattering. Our own correction for the longest sound waves, which phono3py's mesh samples poorly, gives 13% of the conductivity. In grains of 100 nm, whose walls scatter every phonon, it is 1.66 W/(m K), or 58% as much.", "A separate calculation of its harmonic spectrum, by frozen waves, found no imaginary mode at its own wavevectors."]}, "run_times": {"this_property": ["Drawing of randomly displaced supercells: 1 s on 4 vCPUs (Intel Xeon).", "r²SCAN+rVV10 single point, 58 runs: from 5 s (24 atoms, 12 k-points) to 28 s (40 atoms, 9 k-points) on 16 vCPUs, summing to 11 min.", "r²SCAN+rVV10 single point, 24 runs: from 11 s (24 atoms, 2×2×2 k-mesh) to 21 s (32 atoms, 4 k-points) on 4 vCPUs (AMD EPYC), summing to 6.4 min.", "r²SCAN DFPT permittivity and Born charges with their ground state (8 atoms, 54 k-points, 54-point k-mesh for the density and further k-points of its own for the field's response): 31 s on 4 vCPUs (AMD EPYC).", "phono3py and FourPhonon, phonon Boltzmann transport with three-phonon scattering and randomly sampled four-phonon processes, after a fit of force constants to given forces (8 atoms, 1,331 three-phonon q-points): 1.9 min on 16 vCPUs (AMD EPYC).", "Together these used 4.0 vCPU-hours."]}}